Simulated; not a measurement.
{"property": "formation energy and charge levels of a defect in a 2D semiconductor or insulator", "host": "monolayer PtSe₂ (1T)", "formula": "PtSe2", "defect": "an adatom of Nb", "symbol": "Nb_ad", "series": ["Adatoms on monolayer PtSe₂, with what is put in changing", "Monolayers with Nb as an adatom, with the host changing"], "method": "Plane-wave PAW DFT in our DFT code, on a free-standing monolayer that repeats only in its plane, with no symmetry and no vibrations. r²SCAN+rVV10 made 123 rough relaxations in a cell of 36 sites at one k-point, from different sites, remade bonds, random moves and net spins, and from the lowest neutral shapes among 120 relaxations in a learned potential. The search had no starts from the learned potential PET-MAD. In 3,051 other cases its starts gave a neutral form over 0.1 eV (4% of a typical gap) below the other first starts' in 1.0%, and such a form of another defect in 2.4%. That test covered only neutral states. r²SCAN+rVV10 relaxed the lowest few at each charge in the main cell of 75 sites at Γ, and HSE06, which has no dispersion here, relaxed the lowest few of those, and each charge's shape at the next. r²SCAN+rVV10 also tried HSE06's lowest. rev-vdW-DF2 relaxed only r²SCAN+rVV10's lowest, or failing that HSE06's. Each of these three functionals has its own lattice, which is held. Forces were brought under 0.025 eV/Å. The charges from −2 to +2 were tried. The screened hybrid is a single point on HSE06's structure. It is r²SCAN with a share of exact exchange that follows the sheet's calculated screening, from 6% at short range to 100% at long range. Spin–orbit coupling is only in the values that name it, which are single points with any moment along the normal. Each listed charge's lowest state in the main cell was tested by our DFT code's search for lower electronic states. A charged cell is corrected to a lone defect by our own form of the dielectric-slab correction (after Komsa and others, Phys. Rev. X 4, 031044), with r²SCAN+rVV10's static polarisabilities and the far atoms' potentials.", "lab_check_and_known_error": "This kind missed its lab check for levels, sites and ionisation energies, and passed it for the type of doping. The levels were measured by tunnelling in Mo and W dichalcogenides on substrates, while these sheets are free, and are themselves uncertain by 0.1 to 0.35 eV. With spin–orbit shifts added, HSE06's one-electron levels missed 21 measured depths by 0.30 eV on average (14% of the gap, against a mark of 10%), mostly by being shallower, and ordered 87% of clearly different pairs rightly. Its charge transition levels missed 12 by 0.29 eV (15%), the screened hybrid's by 0.27 (14%), and both ordered only 55% rightly. HSE06 had the measured type of doping in 24 of 26 cases, and the site, shape or spin in 10 of 14, some of them measured on thicker crystals, and two hosts' ionisation energies missed by 3% on average. Before doubtful measurements were set aside those were 25 of 29, 10 of 15 and, for three hosts, 6%. No formation energy was checked against a measurement. In r²SCAN+rVV10, and mostly in Mo and W dichalcogenides, a cell about twice as large moved formation energies and levels by 0.02 eV on average (under 1% of the mean energy or gap), though a shallow carrier's can move by 0.2. In that functional VASP repeated 49 formation energies to 0.02 eV on average (0.7% of their mean size), and 99 levels to under 0.01 eV (0.3% of the gap). In 59 cases from across this kind, a search with three times the starts found an HSE06 state that was over 0.1 eV lower (4% of a typical gap) at 10 of 195 charges, by up to 0.85 eV, though at none in a Mo or W dichalcogenide.", "definitions": "A defect counts as named while its guests stay near their sites and no other atom leaves its own by most of a bond. Other defects of the same atoms, such as swaps, weren't searched in full. Charge transition levels are thermodynamic, between the lowest shapes and spins found at each charge, and include the weakly screened energy of charging a sheet in vacuum. Of the band gaps, only the screened hybrid's and G₀W₀'s have that energy too, so a level just beyond another method's edge (a negative depth) can be inside a free sheet's gap. The screened hybrid's depths can be a few tenths of an eV too large, as its gap is mostly wider than G₀W₀'s and lacks spin–orbit coupling. A substrate or a dielectric would narrow the gap, and make donors and acceptors shallower. A carrier spreads over the cell if its mean weight on the outer half of the atoms is over 60% of that on all. A charge that is only such a carrier isn't counted, and a method that doesn't hold a charge has no value for its levels. A defect that is positive at mid-gap acts as a donor, and one that is negative as an acceptor, while a neutral one may still be a deep trap. There two charges are given where a level lies within 0.1 eV, and a neutral defect's spread carrier counts as given up. The screening length is 2π times the in-plane polarisability. One-electron levels are Kohn–Sham eigenvalues above that method's valence band, aligned by the far atoms with no charge correction. They're among the ten bands on either side of the last filled one, less those that spread over the cell. Without spin or spin–orbit coupling each holds two electrons. HSE06's solid reservoirs have r²SCAN+rVV10's cells, which are scaled to its own minimum unless they hold layers, chains or molecules. In a limit that is rich in one of the host's elements, the monolayer sets the other's, and no further compound is considered. A method in which the monolayer is unstable against its elements has no such limits. Heights count from the bent sheet, and nearest atoms are in Å from the defect's middle, with z along the normal. Moments are Hirshfeld's. A small v is a vacancy.", "notes": ["HSE06 suits metals poorly, so its formation energies that rest on metallic Pt are less sure, though the levels don't rest on that. In HSE06, r²SCAN+rVV10 and rev-vdW-DF2 that metal has a cohesion of about 4.9, 6.1 and 5.9 eV an atom.", "In HSE06 neutral Nb_ad is metastable, since the same atoms are lower as another defect, which is described at the end. No barrier between them was calculated, and no other neutral value is of that form.", "In HSE06 the level to the charge +2 lies well inside the valence band, and isn't listed.", "At the charge 0 the atoms ended as another defect than HSE06's, or didn't settle, in r²SCAN+rVV10, rev-vdW-DF2 and r²SCAN+rVV10 with spin–orbit coupling, so those values are left out.", "In HSE06 the level to the charge -1 lies well inside the conduction band, and isn't listed.", "In HSE06 the level to the charge -2 lies well inside the conduction band, and isn't listed."], "host_values": {"lattice_constants_Å": {"HSE06": [3.692], "r²SCAN+rVV10": [3.684], "rev-vdW-DF2": [3.719]}, "bonds_in_HSE06_Å": {"Pt–Se": [2.5]}, "band_gap_eV": {"HSE06": 1.98, "screened hybrid": 2.47, "r²SCAN+rVV10": 1.57, "rev-vdW-DF2": 1.3, "r²SCAN+rVV10 with spin–orbit coupling": 1.4, "G₀W₀ from r²SCAN, on HSE06's structure": 2.35}, "valence_band_from_the_vacuum_eV": {"HSE06": -6.13, "screened hybrid": -6.44, "r²SCAN+rVV10": -5.95, "rev-vdW-DF2": -5.86, "r²SCAN+rVV10 with spin–orbit coupling": -5.75}, "static_screening_length_in_r²SCAN+rVV10_Å": 45.9, "formation_energy_eV_per_formula_unit": {"HSE06": -1.55, "r²SCAN+rVV10": -1.06, "rev-vdW-DF2": -0.88}}, "formation_energy_when_neutral_eV": {"caution": "Some of these results are doubtful; see the notes after them.", "from bcc Nb": {"HSE06": 1.37}, "notes_on_the_results": {"caution": ["In HSE06 the neutral adatom has moved one of the sheet's atoms 1.6 Å off its site, so this isn't a plain adatom's value. At the charge 0 the same atoms were 0.8 eV lower as another defect, in HSE06, which isn't counted."]}}, "energy_released_as_the_free_neutral_atom_joins_the_sheet_eV": {"HSE06": 4.78}, "charge_with_the_Fermi_level_at_mid_gap": {"HSE06": "0", "screened hybrid": "+1 or 0"}, "charges_stable_within_the_gap": {"HSE06": [1, 0], "screened hybrid": [1, 0]}, "charge_transition_levels": [{"transition": "(+1/0)", "caution": "Some of these results are doubtful; see the notes after them.", "from_the_vacuum_eV": {"HSE06": -5.28, "screened hybrid": -5.29}, "above_the_valence_band_eV": {"HSE06": 0.86, "screened hybrid": 1.15}, "below_the_conduction_band_eV": {"HSE06": 1.12, "screened hybrid": 1.32}, "notes_on_the_results": {"caution": ["In HSE06 the neutral adatom has moved one of the sheet's atoms 1.6 Å off its site, so this isn't a plain adatom's value. At the charge +1 the same atoms were 0.5 eV lower as another defect, in r²SCAN+rVV10's rough search, though against the neutral state the counted one then gained most of that in the main cell. At the charge 0 the same atoms were 0.8 eV lower as another defect, in HSE06, which isn't counted."]}}], "agreement_of_the_methods": "HSE06 and screened hybrid agree on its charge at mid-gap, though a level lies close to there. From the vacuum, the 2 functionals' (+1/0) levels span 0.01 eV, or 1% of HSE06's gap.", "states": [{"charge": 1, "method": "HSE06", "net_spin_μB": 0, "structure": "One Se lies 1.29 Å outwards and 0.82 Å sideways from a site of Se, with 1 Nb at 2.33 Å and 1 Pt at 2.69 Å. From it, that site's other neighbours are 2 Pt at 3.90 Å. One Nb lies 0.10 Å outwards and 1.16 Å sideways from a site of Se, with 4 Se at 2.33, 2.70 (×2) and 2.93 Å and 4 Pt at 2.48 (×2), 3.42 and 3.46 Å.", "Bader_charges_e": ["Se -0.51", "Nb +1.68"], "one_electron_levels_in_the_gap_eV": {"HSE06": ["0.14: filled, 73% on Se, 19% on Pt, 8% on Nb", "1.50: empty, 49% on Se, 32% on Pt, 19% on Nb", "1.75: empty, 50% on Se, 32% on Pt, 18% on Nb"], "r²SCAN+rVV10 with spin–orbit coupling": ["0.07 (×2): filled", "0.91 (×2): empty", "1.12 (×2): empty", "1.24 (×2): empty", "1.38 (×2): empty"]}, "charge_correction_eV": 0.76, "nearest_atoms": ["Se -0.81 0.47 2.68", "Nb 0.91 -0.52 1.45", "Pt -1.93 1.11 0.33", "Pt 1.86 1.19 -0.06", "Pt -0.10 -2.21 -0.06", "Se 3.56 0.00 1.45", "Se 1.78 -3.08 1.45", "Se 1.75 -1.01 -1.31", "Se -0.13 2.13 -1.10", "Se -1.91 -0.95 -1.10", "Se -1.96 3.35 1.46", "Se -3.88 0.02 1.46", "Pt 3.61 -2.08 0.04", "Se 1.82 3.25 1.30", "Se -1.91 -3.20 1.30"], "next_states_found": [{"higher_by_eV": {"HSE06": 1.08}, "net_spin_μB": 0, "structure": "One Se lies 0.64 Å outwards and 0.81 Å sideways from a site of Se, with 1 Nb at 2.44 Å and 2 Pt at 2.57 and 2.65 Å. From it, that site's other neighbours are 1 Pt at 3.68 Å. One Nb lies 0.07 Å beyond the sheet's outer plane of atoms, with 4 Se at 2.44, 2.53 and 2.58 (×2) Å and 3 Pt at 2.47, 2.63 and 2.92 Å. Of the host's atoms, these have drawn apart: Pt–Se from 2.50 to 3.54 Å. The sheet bends by 0.2 Å across the cell."}]}, {"charge": 0, "method": "HSE06", "net_spin_μB": 1, "structure": "One Se lies 1.40 Å outwards and 0.86 Å sideways from a site of Se, with 1 Nb at 2.34 Å and 1 Pt at 2.75 Å. From it, that site's other neighbours are 2 Pt at 4.01 Å. One Nb lies 0.07 Å outwards and 1.03 Å sideways from a site of Se, with 4 Se at 2.34, 2.83 (×2) and 2.93 Å and 4 Pt at 2.49 (×2), 3.32 and 3.52 Å.", "largest_moments_μB": ["Nb 0.76"], "Bader_charges_e": ["Se -0.59", "Nb +1.55"], "one_electron_levels_in_the_gap_eV": {"HSE06": ["0.20: up, filled, 69% on Se, 21% on Pt, 10% on Nb", "0.29: up, filled, 72% on Se, 19% on Pt, 9% on Nb", "0.73: up, filled, 53% on Nb, 29% on Se, 18% on Pt", "1.81: up, empty, 56% on Se, 36% on Pt, 8% on Nb", "0.24: down, filled, 72% on Se, 20% on Pt, 8% on Nb", "0.31: down, filled, 72% on Se, 19% on Pt, 9% on Nb", "1.83: down, empty, 57% on Se, 35% on Pt, 8% on Nb"]}, "nearest_atoms": ["Se -0.82 0.47 2.77", "Nb 0.82 -0.47 1.39", "Pt -1.91 1.10 0.33", "Pt 1.88 1.21 -0.11", "Pt -0.11 -2.23 -0.11", "Se 3.60 0.02 1.38", "Se 1.78 -3.13 1.38", "Se 1.76 -1.02 -1.33", "Se -1.91 -0.95 -1.11", "Se -0.14 2.13 -1.11", "Se -3.85 0.00 1.46", "Se -1.92 3.34 1.46", "Pt 3.62 -2.09 0.01", "Se 1.85 3.24 1.28", "Se -1.89 -3.22 1.28"], "next_states_found": [{"higher_by_eV": {"HSE06": 0.87}, "net_spin_μB": 1, "structure": "One Nb lies 0.19 Å beyond the sheet's outer plane of atoms, in line with a site of Se on the sheet's far side along the normal, with 4 Se at 2.48, 2.55 (×2) and 2.58 Å and 3 Pt at 2.58, 2.66 and 2.90 Å. Of the host's atoms, these have drawn apart: Pt–Se from 2.50 to 3.49 Å and Pt–Se from 2.50 to 3.61 Å. The sheet bends by 0.2 Å across the cell."}]}], "lowest_neutral_shapes_of_the_search": [{"method": "r²SCAN+rVV10, roughly, in the small cell", "above_the_lowest_eV": 0.0, "net_spin_μB": 1, "structure": "One Se lies 1.24 Å outwards and 0.82 Å sideways from a site of Se, with 1 Nb at 2.37 Å and 1 Pt at 2.67 Å. From it, that site's other neighbours are 2 Pt at 3.87 Å. One Nb lies 0.06 Å outwards and 1.21 Å sideways from a site of Se, with 4 Se at 2.37, 2.70 (×2) and 2.91 Å and 4 Pt at 2.48 (×2), 3.35 and 3.54 Å."}, {"method": "r²SCAN+rVV10, roughly, in the small cell", "above_the_lowest_eV": 0.96, "net_spin_μB": 1, "structure": "One Nb lies 0.18 Å beyond the sheet's outer plane of atoms, in line with a site of Se on the sheet's far side along the normal, with 4 Se at 2.45, 2.53, 2.56 and 2.61 Å and 3 Pt at 2.58, 2.69 and 2.89 Å. Of the host's atoms, these have drawn apart: Pt–Se from 2.51 to 3.46 Å and Pt–Se from 2.51 to 3.57 Å."}, {"method": "r²SCAN+rVV10, roughly, in the small cell", "above_the_lowest_eV": 1.59, "net_spin_μB": 3, "structure": "One Nb lies 1.09 Å beyond the sheet's outer plane of atoms, in a hollow, with 3 Se at 2.46 and 2.58 (×2) Å and 1 Pt at 2.63 Å. Of the host's atoms, these have drawn apart: Pt–Se from 2.51 to 3.51 Å."}, {"method": "r²SCAN+rVV10, roughly, in the small cell", "above_the_lowest_eV": 1.87, "net_spin_μB": 5, "structure": "One Nb lies 0.93 Å beyond the sheet's outer plane of atoms, in line with a site of Pt along the normal, with 3 Se at 2.48 Å and 1 Pt at 2.78 Å. Of the host's atoms, these have drawn apart: Pt–Se from 2.51 to 3.17 Å, Pt–Se from 2.51 to 3.21 Å and Pt–Se from 2.51 to 3.22 Å."}], "the_same_neutral_atoms_as_another_defect": {"lower_by_eV": {"HSE06": 0.81}, "method": "HSE06", "net_spin_μB": 1, "structure": "One Pt lies 1.89 Å along the normal and 0.74 Å sideways from a site of Pt, with 2 Se at 2.38 Å and 1 Nb at 2.44 Å. From it, that site's other neighbours are 4 Se at 3.10, 3.46, 4.20 and 4.57 Å. One Nb lies 0.29 Å along the normal and 0.37 Å sideways from a site of Pt, with 3 Pt at 2.44, 3.33 and 3.51 Å and 5 Se at 2.49, 2.54, 2.62 (×2) and 3.20 Å. The sheet bends by 0.1 Å across the cell."}, "run_times": ["r²SCAN+rVV10 single point in our DFT code (36 atoms): 16 s on 4 vCPUs (AMD EPYC).", "r²SCAN+rVV10 rough relaxations of the search, up to eight in turn, in our DFT code, 24 runs (37 atoms): 124 to 4,834 s each on 4 vCPUs (AMD EPYC 9755).", "relaxations with a learned potential, and not DFT (37 atoms): 4 s on one shared H100.", "r²SCAN+rVV10 single point in our DFT code, 7 runs (75 to 76 atoms): 33 to 211 s each on 16 vCPUs (AMD EPYC, AMD EPYC 9755).", "r²SCAN+rVV10 relaxation in our DFT code, 14 runs (76 atoms): 162 to 675 s each on 16 vCPUs (AMD EPYC 9755).", "HSE06 single point in our DFT code (75 atoms): 15 s on one H200.", "HSE06 relaxation in our DFT code, 17 runs (76 atoms): 12 to 34 s each on one H100.", "r²SCAN+rVV10 search for a lower electronic state in our DFT code, 6 runs (76 atoms): 388 to 715 s each on 16 vCPUs (AMD EPYC 9755).", "HSE06 search for a lower electronic state in our DFT code, 7 runs (76 atoms): 27 to 59 s each on one H100.", "screened hybrid single point in our DFT code (75 atoms): 23 s on one H200.", "screened hybrid single point with a search for a lower electronic state in our DFT code, 5 runs (76 atoms): 43 to 144 s each on one H100.", "rev-vdW-DF2 single point in our DFT code (75 atoms): 21 s on 16 vCPUs (AMD EPYC).", "rev-vdW-DF2 relaxation with a search for a lower electronic state in our DFT code, 5 runs (76 atoms): 94 to 262 s each on 16 vCPUs (AMD EPYC 9755).", "r²SCAN+rVV10 spin–orbit single point in our DFT code (75 atoms): 12 s on one H100.", "r²SCAN+rVV10 spin–orbit single point with a search for a lower electronic state in our DFT code, 5 runs (76 atoms): 27 to 44 s each on one H100."]}